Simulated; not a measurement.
{"material": "amorphous SiO₂/largely crystalline HfO₂ with an oxide layer of 75% B and 25% Tm", "family": "dipole layers between amorphous silica and largely crystalline hafnia", "design": {"dopant": "Tm", "codopant": "B", "share": 75}, "added_cations_1e14_per_cm2": {"B": 5.44, "Tm": 1.81}, "method": "Learned potentials made this structure. NEP89 quenched the two films, and PET-MAD relaxed them, and then, with every mass set to 25 u, melted the middle of the stack at 5000 K, held it at 3200 K for 4.5 ps, cooled it to 1400 K in 9 ps and then to 100 K, and relaxed it. r²SCAN in our DFT code at 500 eV (PAW, Γ point, dipole correction) then relaxed it for up to 12 steps, towards 0.12 eV/Å. Atoms tagged 0 stayed where the potentials put them, and those tagged 2 moved as one body. The undoped stacks' and crystalline oxides' values were calculated beforehand in our DFT code, with the same PAW files. A threshold shift is the vacuum step of a blank, which is the same stack with a layer of HfO₂, less this stack's. The learned potential is poor for open 4f shells, so it melted Lu in place of Tm, and only the DFT relaxation tells the two apart. There Tm is trivalent, with its 4f electrons held in the core, so their levels are left out of the gap.", "check_against_measurements": "This method missed its check: for six elements, differences between mean shifts were 0.32 V off, where 0.25 was allowed and predicting no change gives 0.44. That supports a large change's direction, and not its size. The other quantities are unchecked. No measured shift was compared for B. No measured shift was compared for Tm.", "limits": "There is no silicon channel, gate metal or fixed charge, and the layer was put at the interface by hand. The potentials have no explicit long-range electrostatics. PET-MAD's energies favour large dipoles more than r²SCAN's do, so it probably exaggerates differences between layers. The slab's free faces can set its gap. The melt's height is fixed by an assumed volume for each oxide, which the added thickness mostly repeats.", "note": "This is one small glass. Its step scatters from glass to glass by 0.6 to 1.2 V, depending on the layer, so only the mean of many is a prediction. A state's shares are as our DFT code divides it among the atoms, and another division would give other shares.", "caution": "Some of these results are doubtful; see the notes after them.", "zero_of_the_shifts": "The blank only adds HfO₂ to HfO₂, which should shift nothing, yet its vacuum step lies 0.26 ± 0.05 V from that of the stack with no layer, for an unknown cause. So the zero of these shifts is unsure by about that much, and those from the blank were mostly more negative than the measured ones. This layer's mean shift is negative from the blank and positive from the stack with no layer, so the calculation doesn't show which way it moves a threshold.", "threshold_shift_of_all_cells_V": {"mean": -0.228, "standard_error": 0.086, "cells": 127, "mean_from_the_stack_with_no_layer": 0.036}, "r2SCAN": {"vacuum_step_hafnia_less_silica_eV": -2.364, "slab_gap_eV": 3.754, "highest_filled_state_shares": {"Si": 0.01, "O": 0.94, "Hf": 0.0, "B": 0.03, "Tm": 0.02}, "lowest_empty_state_shares": {"Si": 0.0, "O": 0.38, "Hf": 0.62, "B": 0.0, "Tm": 0.0}, "threshold_shift_V": 0.67, "largest_force_left_eV_per_angstrom": 0.105, "dopants": {"B": {"effective_coordination_number": 2.98, "oxygen_bond_angstrom": 1.368, "share_of_its_oxygens_on_Si": 0.33, "share_of_its_oxygens_on_Hf": 0.33}, "Tm": {"effective_coordination_number": 4.67, "oxygen_bond_angstrom": 2.195, "share_of_its_oxygens_on_Si": 0.33, "share_of_its_oxygens_on_Hf": 0.67}}, "Si_O_Si_bridges": 42, "oxygens_on_one_Si": 12, "O_O_bonds": 0}, "structure_from_the_learned_potentials": {"cell_angstrom": [10.5, 10.5, 29.0], "elements": "Si O O O O O Si O O O O O Si Si O Si O O O Si O O O Si O Si Si Si O O Si Si O Si Si Si O O O Si Si O Si O O Si O O O O O Si O Si O O O O Si O Si O Si O O O O O O O O O O O O O O O Hf Hf O O O O O Hf Hf Hf Hf O O O O O O O Hf O Hf Hf O Hf O Hf Hf O O O O O Hf O O O O O O Hf O O O Hf O O Hf Hf O Hf O O Hf O Hf Hf O Hf O O O O O O Hf Hf O B O B Tm B O O B O O B B O O O O Tm O O", "tags": "11011111001111111000010010000111011000100000100000101010101000101110011111122212122121211121221121222221222111211212211212111112221221221112221111111111111111111111", "positions_angstrom": [[0.16, 2.889, 11.369], [0.844, 5.543, 12.677], [5.498, 1.942, 7.97], [5.33, 8.263, 12.524], [7.879, 1.486, 11.458], [3.679, 7.911, 10.312], [2.632, 6.842, 9.641], [7.083, 1.804, 16.197], [8.62, 5.064, 6.87], [3.021, 6.167, 8.177], [3.161, 0.95, 12.623], [7.178, 3.928, 10.916], [5.018, 8.645, 10.905], [6.917, 2.725, 11.992], [3.272, 4.544, 13.163], [3.678, 4.058, 14.656], [4.584, 5.222, 15.296], [2.45, 4.68, 5.967], [6.457, 4.384, 8.199], [3.416, 8.642, 6.431], [3.221, 0.674, 7.61], [8.268, 5.805, 9.414], [1.993, 8.897, 7.227], [6.089, 3.212, 7.148], [9.572, 6.075, 14.463], [8.752, 9.887, 7.492], [2.376, 6.126, 6.662], [6.188, 8.374, 7.982], [5.011, 3.895, 6.144], [3.651, 1.694, 10.066], [2.134, 4.811, 12.033], [4.272, 1.158, 11.464], [9.232, 0.253, 6.193], [8.44, 4.919, 10.752], [9.956, 6.333, 12.894], [0.744, 7.982, 7.754], [3.233, 3.182, 7.963], [9.786, 8.64, 7.665], [1.191, 7.561, 9.294], [7.53, 5.58, 7.986], [8.826, 3.444, 6.772], [0.48, 1.343, 7.81], [0.002, 1.269, 6.251], [3.533, 9.895, 5.401], [2.6, 5.675, 10.758], [3.462, 3.5, 6.364], [7.404, 2.807, 6.3], [4.726, 8.61, 7.364], [8.807, 0.345, 8.812], [3.287, 2.171, 5.457], [4.48, 2.663, 14.856], [3.953, 1.818, 8.512], [7.201, 5.154, 16.055], [2.821, 0.724, 6.004], [1.699, 3.342, 11.506], [9.991, 2.781, 5.844], [5.374, 2.221, 11.928], [9.069, 2.975, 8.314], [5.192, 8.474, 14.19], [6.768, 6.92, 7.564], [9.789, 1.638, 8.871], [0.836, 6.633, 6.824], [5.798, 6.038, 15.901], [7.237, 9.408, 7.318], [4.891, 10.241, 11.037], [10.496, 1.689, 10.319], [9.831, 4.1, 10.719], [3.229, 7.18, 5.75], [1.272, 0.677, 5.49], [8.659, 5.872, 12.043], [7.228, 3.372, 13.425], [6.089, 8.422, 9.653], [0.692, 5.387, 19.388], [8.722, 5.214, 19.959], [8.851, 1.956, 19.945], [10.029, 5.368, 23.55], [1.972, 5.373, 23.589], [7.54, 3.625, 21.781], [10.085, 0.359, 19.415], [0.824, 0.118, 23.17], [9.049, 9.95, 12.065], [10.066, 3.617, 21.592], [1.973, 8.867, 23.589], [1.198, 0.07, 18.161], [4.773, 5.379, 23.531], [9.579, 7.552, 15.804], [3.404, 8.872, 22.055], [7.293, 2.015, 18.244], [10.133, 3.738, 19.459], [5.704, 9.899, 14.914], [4.775, 1.879, 23.533], [5.607, 8.702, 18.662], [10.066, 7.119, 21.593], [4.814, 7.124, 21.572], [8.058, 8.692, 16.623], [1.934, 2.026, 16.948], [8.657, 5.375, 22.077], [5.192, 1.86, 17.881], [8.656, 1.875, 22.077], [0.824, 7.12, 23.172], [7.542, 7.127, 21.782], [6.065, 0.127, 23.164], [4.773, 8.877, 23.529], [2.657, 8.978, 16.24], [0.825, 3.619, 23.172], [2.286, 0.119, 21.771], [4.814, 3.622, 21.576], [3.639, 1.804, 19.946], [6.648, 0.351, 19.265], [3.836, 5.405, 19.881], [6.066, 3.626, 23.164], [3.074, 0.327, 14.949], [3.471, 8.958, 19.946], [7.213, 5.377, 23.594], [0.843, 2.13, 19.08], [2.288, 3.622, 21.774], [10.029, 8.876, 23.549], [7.537, 9.084, 18.48], [7.721, 7.17, 19.063], [1.975, 1.869, 23.589], [3.9, 10.292, 17.29], [6.066, 7.127, 23.161], [6.417, 3.847, 18.932], [8.791, 3.611, 17.828], [4.222, 7.262, 19.043], [7.515, 5.38, 18.117], [0.749, 8.465, 16.076], [3.405, 1.872, 22.057], [7.216, 1.878, 23.599], [7.538, 0.129, 21.783], [4.415, 3.546, 19.276], [7.213, 8.878, 23.595], [3.404, 5.374, 22.057], [4.611, 0.07, 19.231], [2.285, 7.122, 21.77], [8.656, 8.878, 22.075], [9.332, 8.959, 19.729], [8.775, 0.396, 17.889], [2.308, 3.866, 15.543], [4.813, 0.125, 21.576], [10.033, 1.869, 23.545], [10.064, 0.116, 21.59], [9.85, 6.851, 19.431], [4.872, 1.02, 15.885], [1.117, 0.958, 13.83], [9.446, 8.966, 12.927], [3.174, 3.866, 17.769], [8.171, 0.496, 12.381], [8.292, 0.093, 15.429], [2.478, 0.765, 13.794], [6.096, 7.31, 14.944], [9.471, 6.39, 17.478], [0.037, 1.778, 13.949], [9.151, 8.97, 14.273], [10.135, 2.589, 12.898], [1.435, 1.406, 18.031], [2.465, 3.303, 16.787], [3.041, 7.566, 17.56], [3.67, 8.226, 14.711], [10.189, 7.895, 12.493], [9.74, 1.797, 15.065], [8.238, 3.434, 15.118], [5.623, 6.254, 17.542], [7.623, 0.609, 13.586]]}, "structure_after_r2SCAN": {"cell_angstrom": [10.5, 10.5, 29.0], "elements": "Si O O O O O Si O O O O O Si Si O Si O O O Si O O O Si O Si Si Si O O Si Si O Si Si Si O O O Si Si O Si O O Si O O O O O Si O Si O O O O Si O Si O Si O O O O O O O O O O O O O O O Hf Hf O O O O O Hf Hf Hf Hf O O O O O O O Hf O Hf Hf O Hf O Hf Hf O O O O O Hf O O O O O O Hf O O O Hf O O Hf Hf O Hf O O Hf O Hf Hf O Hf O O O O O O Hf Hf O B O B Tm B O O B O O B B O O O O Tm O O", "tags": "11011111001111111000010010000111011000100000100000101010101000101110011111122212122121211121221121222221222111211212211212111112221221221112221111111111111111111111", "positions_angstrom": [[0.163, 2.941, 11.301], [0.842, 5.548, 12.55], [5.498, 1.942, 7.97], [5.264, 8.312, 12.407], [7.965, 1.552, 11.257], [3.646, 8.011, 10.211], [2.63, 6.906, 9.586], [6.938, 1.814, 15.921], [8.62, 5.064, 6.87], [3.021, 6.167, 8.177], [3.13, 0.973, 12.515], [7.128, 3.974, 10.909], [4.991, 8.698, 10.812], [6.943, 2.691, 11.899], [3.303, 4.612, 12.963], [3.578, 4.169, 14.475], [4.46, 5.331, 15.132], [2.45, 4.68, 5.967], [6.457, 4.384, 8.199], [3.416, 8.642, 6.431], [3.221, 0.674, 7.61], [8.262, 5.843, 9.4], [1.993, 8.897, 7.227], [6.089, 3.212, 7.148], [9.575, 6.052, 14.322], [8.752, 9.887, 7.492], [2.376, 6.126, 6.662], [6.188, 8.374, 7.982], [5.011, 3.895, 6.144], [3.622, 1.766, 10.054], [2.135, 4.85, 11.884], [4.273, 1.184, 11.4], [9.232, 0.253, 6.193], [8.401, 4.935, 10.713], [9.967, 6.345, 12.751], [0.744, 7.982, 7.754], [3.233, 3.182, 7.963], [9.786, 8.64, 7.665], [1.167, 7.578, 9.293], [7.53, 5.58, 7.986], [8.826, 3.444, 6.772], [0.48, 1.343, 7.81], [0.002, 1.269, 6.251], [3.533, 9.895, 5.401], [2.643, 5.744, 10.683], [3.462, 3.5, 6.364], [7.404, 2.807, 6.3], [4.726, 8.61, 7.364], [8.807, 0.345, 8.812], [3.287, 2.171, 5.457], [4.333, 2.767, 14.709], [3.953, 1.818, 8.512], [7.106, 5.194, 15.772], [2.821, 0.724, 6.004], [1.703, 3.39, 11.36], [9.991, 2.781, 5.844], [5.402, 2.206, 11.888], [9.069, 2.975, 8.314], [5.095, 8.55, 14.035], [6.768, 6.92, 7.564], [9.789, 1.638, 8.871], [0.836, 6.633, 6.824], [5.724, 6.1, 15.673], [7.237, 9.408, 7.318], [4.885, 10.292, 10.912], [10.508, 1.699, 10.313], [9.792, 4.123, 10.67], [3.229, 7.18, 5.75], [1.272, 0.677, 5.49], [8.614, 5.9, 11.992], [7.333, 3.21, 13.364], [6.11, 8.429, 9.638], [0.615, 5.441, 19.074], [8.654, 5.26, 19.626], [8.778, 2.027, 19.613], [9.931, 5.423, 23.216], [1.874, 5.429, 23.255], [7.442, 3.681, 21.447], [9.999, 0.418, 19.056], [0.726, 0.174, 22.835], [9.165, 9.977, 11.786], [9.968, 3.673, 21.258], [1.875, 8.922, 23.255], [1.142, 0.126, 17.79], [4.676, 5.435, 23.196], [9.489, 7.637, 15.558], [3.306, 8.928, 21.72], [7.218, 2.08, 17.913], [10.058, 3.795, 19.13], [5.618, 9.969, 14.778], [4.677, 1.934, 23.198], [5.548, 8.76, 18.478], [9.968, 7.175, 21.259], [4.717, 7.18, 21.238], [7.944, 8.744, 16.327], [1.829, 2.124, 16.608], [8.559, 5.431, 21.743], [5.09, 1.974, 17.635], [8.558, 1.931, 21.742], [0.726, 7.176, 22.837], [7.444, 7.183, 21.447], [5.967, 0.183, 22.83], [4.676, 8.932, 23.194], [2.543, 9.073, 16.052], [0.728, 3.674, 22.837], [2.188, 0.175, 21.437], [4.716, 3.678, 21.242], [3.529, 1.867, 19.634], [6.566, 0.435, 18.941], [3.743, 5.452, 19.579], [5.968, 3.682, 22.83], [2.957, 0.391, 14.81], [3.354, 9.012, 19.642], [7.116, 5.433, 23.26], [0.75, 2.178, 18.729], [2.19, 3.678, 21.44], [9.931, 8.931, 23.214], [7.46, 9.154, 18.184], [7.671, 7.24, 18.769], [1.878, 1.924, 23.254], [3.836, 10.354, 17.08], [5.968, 7.182, 22.827], [6.363, 3.908, 18.639], [8.742, 3.656, 17.451], [4.157, 7.31, 18.777], [7.442, 5.448, 17.833], [0.653, 8.479, 15.922], [3.307, 1.927, 21.723], [7.118, 1.934, 23.265], [7.44, 0.184, 21.448], [4.346, 3.599, 18.966], [7.116, 8.934, 23.26], [3.306, 5.43, 21.722], [4.535, 0.12, 18.98], [2.188, 7.178, 21.435], [8.558, 8.933, 21.741], [9.257, 9.022, 19.409], [8.688, 0.438, 17.588], [2.155, 4.028, 15.284], [4.715, 0.181, 21.241], [9.936, 1.925, 23.211], [9.966, 0.171, 21.256], [9.785, 6.918, 19.098], [4.769, 1.139, 15.709], [1.011, 0.868, 13.594], [9.492, 8.985, 12.671], [3.072, 3.935, 17.486], [8.131, 0.398, 12.009], [7.917, 0.068, 14.977], [2.385, 0.766, 13.63], [6.019, 7.39, 14.757], [9.36, 6.401, 17.176], [-0.048, 1.7, 13.778], [9.125, 9.006, 14.0], [10.181, 2.713, 12.866], [1.352, 1.467, 17.681], [2.343, 3.411, 16.502], [2.984, 7.625, 17.304], [3.571, 8.32, 14.53], [10.235, 7.887, 12.307], [9.558, 1.621, 14.805], [8.486, 3.62, 14.915], [5.571, 6.328, 17.31], [7.307, 0.25, 13.041]]}, "notes_on_the_results": {"known_limit": "Where our DFT code holds a lanthanide's 4f shell in the core, it uses pslibrary's PAW files with an added f projector. That projector was set by agreement with VASP, so a repeat in VASP isn't wholly independent. "}, "run_times": ["melt and quench of 2 cells with the learned potential PET-MAD, 64 runs (164 atoms): 2,099 to 4,952 s each on 4 vCPUs (AMD EPYC, Intel Xeon).", "r²SCAN relaxation in our DFT code, 128 runs (164 atoms): 104 to 811 s each on 16 vCPUs (AMD EPYC, Intel Xeon).", "HSE06 single point in our DFT code, 4 runs (164 atoms): 453 to 1,046 s each on 16 vCPUs (AMD EPYC, Intel Xeon)."]}